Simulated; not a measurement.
{"material": "amorphous Zn₃₉Ga₃₁In₂₅Al₅ oxide", "family": "amorphous oxide semiconductors", "design": {"base": "Zn", "second": "In", "second_percent": 25, "third": "Ga", "third_percent": 31, "fourth": "Al", "fourth_percent": 5}, "nominal_atomic_percent": {"Al": 2.17, "Ga": 13.45, "In": 10.85, "O": 56.62, "Zn": 16.92}, "method": "One cell of this glass, which learned potentials quenched from the melt and DFT then relaxed. One cell's values scatter about the glass's. Springs kept the hot anions from pairing. So fast a quench leaves more disorder than a real glass has, and the composition may really crystallise or unmix. VASP then calculated the cells in r²SCAN+rVV10 at one k-point, without spin. A cell counts as relaxed if no force is over 0.15 eV/Å. A learned potential proposes how the ions follow a strain or a field, and directions in which it slides are pinned. That can leave one cell's modulus a fifth too high. The moduli are Voigt's averages, an upper bound. Neighbours are counted within 1.32 times the cation's usual distance to its three nearest anions, and their means are over the cations. The mean bond length averages each kind of bond's median. The formation energy is from the elements' crystals and molecules, whose runs had their own cutoff and k-meshes, with no correction. The electrons' responses are plain r²SCAN's. ε∞ is from our DFT code, by perturbation theory on a 3×3×3 mesh, with the cells as VASP had relaxed them. The ions' part of κ is VASP's, with Born charges from a finite field at one k-point. The spectrum is VASP's, of independent electrons on a 3×3×3 mesh, with the empty bands raised by HSE06's shift. Tauc's line is fitted where α is 30,000 to 200,000 per cm, and no gap is given where it ends well below the cells' lowest transitions. The index is at 633 nm, from our DFT code's ε∞, with that spectrum's dispersion.", "check_against_measurements": {"summary": "Against measurements on dense films and bulk glasses of oxides and oxynitrides, this method's mean error, and its root-mean-square error in a change, were: density 1% low and 5% (45 cases); Young's modulus 18% low and 21% (29 cases); index 1% high and 3% (34 cases); dielectric constant κ 3% low and 37% (76 cases); Tauc gap 13% low and 23% (31 cases, and 1 with no value). Over amorphous materials of all sorts, they were 1% high and 2% for 50 bond lengths, and 1% high and 13% for 53 coordination numbers. No formation energy or thermal conductivity was compared. Those cases had ε∞ from VASP's finite field at one k-point, so the index and κ with our DFT code's ε∞ haven't been compared with measurements.", "properties": {"density": {"bar": "met", "least_change_taken_as_resolved": "12%"}, "Young's modulus": {"bar": "missed, with an error in a change of 21% (23% among films), against a bar of 11% and 64% for predicting no change", "least_change_taken_as_resolved": "26%"}, "refractive index": {"bar": "missed, with an error in a change of 4.1% among films, against a bar of 3.5% and 19% for predicting no change", "least_change_taken_as_resolved": "7%"}, "dielectric constant κ": {"bar": "missed, with an error in a change of 37% (45% among films), against a bar of 15% and 90% for predicting no change", "least_change_taken_as_resolved": "57%"}, "mean bond length": {"bar": "missed, with an error in a change of 2.7% among films, against a bar of 2% and 22% for predicting no change", "least_change_taken_as_resolved": "4%"}, "mean coordination number": {"bar": "missed, with an error in a change of 13% (15% among films), against a bar of 10% and 69% for predicting no change", "least_change_taken_as_resolved": "17%"}}}, "atoms_in_the_cell": {"Al": 2, "Ga": 13, "In": 11, "O": 56, "Zn": 17}, "density_g_per_cm3": 5.529, "youngs_modulus_gpa": 98.238, "mean_coordination": 4.605, "mean_bond_length_angstrom": 1.996, "formation_energy_ev_per_atom": -1.816, "static_dielectric_constant": 12.676, "refractive_index": 2.019, "bulk_modulus_gpa": 109.38, "shear_modulus_gpa": 36.376, "electronic_dielectric_constant": 3.89, "hse06_gap_between_levels_at_gamma_ev": 2.56, "failures": [], "structure_from_the_learned_potential": {"cubic_cell_side_angstrom": 10.867, "positions_angstrom": {"Al": [[0.136, 3.495, 3.517], [8.649, 5.68, 4.389]], "Ga": [[10.24, 6.474, 6.994], [6.164, 9.062, 3.712], [7.772, 7.424, 1.805], [9.871, 0.68, 10.532], [4.42, 7.108, 5.955], [0.05, 6.601, 2.275], [1.361, 4.413, 7.488], [6.722, 8.595, 8.151], [3.871, 5.232, 9.249], [1.675, 8.637, 6.95], [2.847, 1.707, 7.229], [3.684, 10.558, 1.38], [5.288, 7.895, 0.374]], "In": [[3.988, 10.211, 5.474], [7.634, 10.855, 5.561], [5.035, 0.022, 8.91], [9.366, 3.998, 8.997], [6.324, 4.857, 0.565], [6.836, 5.443, 6.977], [9.709, 0.604, 2.991], [10.512, 1.328, 6.754], [5.997, 1.758, 3.147], [9.235, 3.617, 1.274], [5.501, 5.207, 3.565]], "O": [[9.524, 0.235, 8.736], [8.669, 6.177, 6.158], [3.829, 9.89, 7.544], [3.331, 0.362, 10.502], [4.966, 4.898, 7.835], [7.946, 1.409, 3.906], [10.254, 6.026, 8.83], [1.414, 0.745, 7.827], [5.973, 7.368, 6.984], [1.121, 7.284, 0.748], [10.743, 8.205, 6.71], [9.51, 4.114, 4.297], [9.441, 7.574, 1.071], [4.785, 6.01, 1.744], [1.747, 7.116, 3.221], [7.107, 3.092, 1.568], [1.747, 3.954, 3.968], [6.742, 10.349, 7.467], [8.428, 4.95, 10.718], [3.009, 7.335, 7.047], [3.858, 8.754, 1.186], [6.468, 8.712, 1.954], [9.578, 2.477, 10.385], [3.995, 5.652, 4.942], [10.676, 9.617, 3.029], [8.681, 0.28, 1.065], [4.761, 3.259, 3.607], [6.987, 4.63, 5.033], [4.688, 8.382, 4.607], [2.678, 3.454, 6.747], [2.042, 5.132, 9.08], [8.328, 1.78, 6.604], [10.757, 4.807, 2.096], [5.154, 0.94, 1.384], [0.155, 1.707, 4.667], [8.4, 8.128, 8.638], [5.705, 10.83, 4.341], [6.492, 1.424, 9.67], [3.296, 1.31, 5.444], [0.844, 5.669, 6.263], [9.868, 6.926, 3.835], [4.743, 3.892, 10.385], [7.48, 3.907, 8.191], [2.686, 10.668, 2.919], [0.464, 10.556, 0.093], [7.788, 9.01, 4.521], [4.265, 1.881, 8.378], [6.854, 6.896, 0.157], [4.008, 6.852, 10.115], [5.565, 8.965, 9.61], [10.742, 3.302, 7.626], [9.647, 10.352, 5.961], [7.483, 6.023, 2.963], [1.628, 8.647, 8.868], [1.952, 9.603, 5.402], [10.529, 2.307, 2.242]], "Zn": [[2.969, 6.984, 1.601], [3.649, 8.206, 8.751], [1.124, 6.793, 9.728], [1.925, 5.774, 4.633], [1.695, 10.557, 9.472], [1.679, 9.039, 3.549], [7.11, 1.247, 0.6], [10.837, 9.017, 1.059], [8.8, 6.857, 10.089], [8.211, 3.027, 5.166], [5.711, 3.183, 8.554], [4.233, 2.089, 10.724], [1.811, 0.965, 4.183], [7.829, 1.111, 8.343], [9.579, 9.411, 7.758], [3.346, 3.401, 4.905], [9.776, 8.702, 4.694]]}}, "structure_relaxed_by_dft": {"cubic_cell_side_angstrom": 10.831, "positions_angstrom": {"Al": [[0.152, 3.455, 3.509], [8.612, 5.653, 4.355]], "Ga": [[10.186, 6.456, 6.962], [6.128, 9.023, 3.691], [7.758, 7.416, 1.793], [9.845, 0.672, 10.509], [4.394, 7.071, 5.941], [0.056, 6.565, 2.257], [1.341, 4.406, 7.469], [6.7, 8.571, 8.131], [3.844, 5.212, 9.225], [1.662, 8.622, 6.927], [2.835, 1.716, 7.213], [3.662, 10.528, 1.378], [5.274, 7.882, 0.379]], "In": [[3.98, 10.178, 5.46], [7.6, 10.813, 5.541], [5.012, 0.031, 8.893], [9.33, 3.984, 8.975], [6.312, 4.841, 0.561], [6.806, 5.425, 6.946], [9.689, 0.588, 2.989], [10.468, 1.331, 6.726], [5.982, 1.76, 3.141], [9.204, 3.595, 1.287], [5.478, 5.191, 3.545]], "O": [[9.505, 0.231, 8.709], [8.618, 6.158, 6.116], [3.811, 9.853, 7.526], [3.328, 0.357, 10.456], [4.95, 4.898, 7.808], [7.928, 1.394, 3.89], [10.217, 6.0, 8.793], [1.397, 0.741, 7.792], [5.951, 7.356, 6.953], [1.13, 7.259, 0.738], [10.697, 8.184, 6.658], [9.478, 4.093, 4.256], [9.426, 7.546, 1.049], [4.772, 5.993, 1.734], [1.742, 7.088, 3.212], [7.081, 3.081, 1.575], [1.764, 3.933, 3.934], [6.711, 10.33, 7.446], [8.404, 4.923, 10.691], [2.975, 7.294, 7.03], [3.835, 8.72, 1.208], [6.447, 8.71, 1.924], [9.555, 2.468, 10.355], [3.978, 5.608, 4.93], [10.644, 9.57, 3.015], [8.651, 0.253, 1.072], [4.74, 3.253, 3.577], [6.96, 4.605, 5.003], [4.646, 8.343, 4.58], [2.682, 3.468, 6.738], [2.012, 5.11, 9.07], [8.288, 1.775, 6.588], [10.746, 4.765, 2.073], [5.137, 0.944, 1.384], [0.154, 1.735, 4.654], [8.38, 8.091, 8.6], [5.686, 10.797, 4.33], [6.47, 1.43, 9.648], [3.313, 1.318, 5.434], [0.82, 5.641, 6.221], [9.825, 6.891, 3.807], [4.724, 3.888, 10.362], [7.451, 3.898, 8.164], [2.676, 10.645, 2.923], [0.49, 10.538, 0.118], [7.753, 8.956, 4.513], [4.249, 1.889, 8.367], [6.839, 6.87, 0.147], [3.995, 6.838, 10.09], [5.549, 8.95, 9.59], [10.695, 3.278, 7.603], [9.619, 10.337, 5.917], [7.452, 6.002, 2.941], [1.602, 8.622, 8.843], [1.946, 9.593, 5.377], [10.521, 2.273, 2.217]], "Zn": [[2.964, 6.943, 1.587], [3.639, 8.175, 8.721], [1.11, 6.786, 9.684], [1.917, 5.752, 4.615], [1.686, 10.534, 9.44], [1.689, 9.002, 3.531], [7.088, 1.227, 0.609], [10.824, 8.979, 1.048], [8.764, 6.83, 10.052], [8.184, 3.017, 5.151], [5.695, 3.175, 8.537], [4.222, 2.092, 10.713], [1.805, 0.952, 4.201], [7.805, 1.109, 8.329], [9.56, 9.384, 7.726], [3.352, 3.399, 4.9], [9.744, 8.661, 4.676]]}}, "run_times": ["r²SCAN response to a field in our DFT code, 4 runs (97 to 99 atoms): 26 to 28 s each on one H100."]}